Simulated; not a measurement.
{"formula": "La4SnBi2Te", "space_group": "I-4m2", "property": "electric field gradients and quadrupole couplings", "method": {"name": "r²SCAN+rVV10", "program": "dft", "known_error": "In our tests on 74 crystals, 83 quadrupole couplings of various elements lay typically 10% from the measured ones, and within 25% four times in five, though small ones can be far off."}, "notes": ["The gradients are for atoms at rest. Vzz is the tensor's principal value of largest size. A coupling is the size of eQVzz/h, for the isotope's tabulated quadrupole moment Q (Stone, IAEA, INDC(NDS)-0833, 2021, and for Bi arXiv:2503.19488). A site's number counts its element's sites in the structure's order. The gradients are calculated with harder PAW data than usual, which can change the gradients at elements other than Bi by about a tenth.", "Spin–orbit coupling is left out, which can move the gradients at and beside Sn, Bi and Te. In our tests it moved some heavy elements' by next to nothing, and Bi's in Bi₂Se₃ by over half."], "caution": "Some of these results are doubtful; see the notes after them.", "structure": {"cell": {"a": 6.573, "c": 13.15}, "sites": [["La", "4e", 0, 0, 0.2474], ["La", "4f", 0, 0.5, 0.0011], ["Sn", "2a", 0, 0, 0], ["Bi", "2b", 0, 0, 0.5], ["Bi", "2c", 0, 0.5, 0.25], ["Te", "2d", 0, 0.5, 0.75]], "relaxed_in": "r²SCAN+rVV10", "starting_structure": "a calculated one from the Alexandria database"}, "values": {"sites": {"La1": {"Vzz_1e21_V_per_m2": 5.78, "asymmetry": 0.49, "isotope": "139La", "quadrupole_coupling_size_MHz": 28.8, "highest_NQR_line_MHz": 6.01}, "La2": {"Vzz_1e21_V_per_m2": 3.49, "asymmetry": 0.6, "isotope": "139La", "quadrupole_coupling_size_MHz": 17.4, "highest_NQR_line_MHz": 3.58}, "Sn": {"Vzz_1e21_V_per_m2": -3.55, "asymmetry": 0.0}, "Bi1": {"Vzz_1e21_V_per_m2": 5.96, "asymmetry": 0.0, "Vzz_axis": "along c (towards a neighbouring La)", "isotope": "209Bi", "quadrupole_coupling_size_MHz": 60.9, "highest_NQR_line_MHz": 10.1}, "Bi2": {"Vzz_1e21_V_per_m2": -7.23, "asymmetry": 0.0, "Vzz_axis": "along c (towards a neighbouring La)", "isotope": "209Bi", "quadrupole_coupling_size_MHz": 73.8, "highest_NQR_line_MHz": 12.3}, "Te": {"Vzz_1e21_V_per_m2": -1.28, "asymmetry": 0.0}}}, "ground_state": {"method": "r²SCAN+rVV10", "program": "dft", "energy_above_hull_meV_per_atom": 12, "magnetic_order": "none"}, "notes_on_the_results": {"notes": ["By Löwdin's projections, Bi1's p orbital along the axis of Vzz holds 1.28 electrons, and the two across it 1.28 each on average; Bi2's p orbital along the axis of Vzz holds 1.29 electrons, and the two across it 1.28 each on average. These counts move charge from anions to cations, so they compare only between sites with like neighbours, and to about 0.03 electron. In our tests an imbalance of under 0.2 electron followed the gradient poorly.", "At La1, La2, Sn and Te, a coarser mesh of k-points may change the gradient by up to a quarter, or by 0.04 × 10²¹ V/m² where it is small."]}, "run_times": {"this_property": ["r²SCAN+rVV10 single point with electric field gradients, 2 runs (8 atoms, 800 eV cutoff): 52 s (800 k-points) and 99 s (1,600 k-points) on 16 vCPUs (AMD EPYC).", "r²SCAN+rVV10 single point (8 atoms, 392 k-points): 45 s on 4 vCPUs (AMD EPYC).", "Together these used 43 vCPU-minutes."]}}